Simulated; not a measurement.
{"material": "amorphous Zr₀.₆Ta₀.₄O₂.₂ on Si", "family": "amorphous insulators on silicon, germanium and other cubic channels", "design": {"channel": "Si", "host": "Zr", "guest": "Ta", "share": 0.4, "nitrogen": 0}, "what": "one periodic stack of amorphous Zr₀.₆Ta₀.₄O₂.₂ and Si(001), with two interfaces", "formula": "Ta14Zr21O93Si88", "method": "A stack is periodic, with two abrupt interfaces on Si(001), and has no native oxide, interlayer, hydrogen or fixed charge. The insulator has just enough extra anions to take the electrons of the faces' cut bonds. The insulator was melted and quenched between the faces by the learned potential PET-MAD, with every mass set to 25 u, under restraints that keep the channel whole, its back bonds free of anions, the anions apart and the film unpolarised. Then r²SCAN relaxed it for up to about eight steps at one k-point, with the channel's inner planes held, and lined up the two sides by the potentials at their atoms. The insulator's edges are medians over 6 cells of the glass alone, which PET-MAD quenched and r²SCAN relaxed. They are from PBE0 with 1/ε∞ of exact exchange, in one snapshot of PET-MAD's zero-point and 300 K vibrations. The channel's edges are HSE06's at r²SCAN's lattice, with the valence edge raised as spin–orbit coupling raises r²SCAN's. The code is our DFT code, but for the channel's lattice and spin–orbit shift and the glass's ε∞, which are VASP's.", "check_against_measurements": {"summary": "This method failed its check, against internal photoemission from one group on 12 channels and photoemission from seven groups on silicon. Between channels, a change in the insulator's conduction edge over the channel's valence edge was 0.68 eV off (root mean square), where 0.5 was allowed and predicting no change gives 0.70. A change of insulator was 0.69 eV off for electrons, against 0.64, and 0.87 for holes, against 0.92. Without silica, both were about twice as far off as predicting no change. Against internal photoemission, the conduction edges of insulators other than silica lay 0.5 eV too low on silicon, on average, and 0.5 eV too high on germanium. Barriers for holes were 0.7 eV too high on average, and Al₂O₃'s and HfO₂'s on silicon 0.9 to 2.3 eV too high. Nine of the alloy channels weren't compared, SiGe among them. The channel's gap, which the barrier for electrons subtracts, is unchecked, as are the density, the permittivity and the bonds.", "properties": {}}, "caveats": ["The potential feels no long-range field, and it sets where the ions near the interface end up, and so the interface's dipole. Melting eight pairs again in r²SCAN moved their mean barriers by up to 0.7 eV, and the standard errors leave that out.", "A stack has a gap if r²SCAN gives it over 0.3 eV at its one k-point. The others are averaged in, and the mean is unsound if they are the majority.", "By our own rule, a cell is partly crystallised if its cations' strongest Bragg peak is over half a perfect crystal's. Glassy ones have 0.15 to 0.4 of it, and some lie between.", "The hybrid's gaps of these glasses can miss those of real films by about 2 eV either way. Silica's is 9.9 eV against a measured 8.9 (Afanas'ev and Stesmans, 2000)."], "why_null": "On silicon, melts by this potential put the conduction edges of Al₂O₃, AlN and ZrO₂ 0.9 to 1.7 eV below those from internal photoemission, so such melts' barriers are left null where the cations are mostly Al or mostly Zr.", "against_photoemission": "This very pair wasn't compared. In the check's ZrO₂ on Si, the insulator's conduction edge over the channel's valence edge is 0.57 eV below the median of 3 series of measurements (whose values span 1.0 eV), and the barrier for holes is 0.30 eV above the median of 3 series of measurements (whose values span 0.6 eV). This design may miss by another amount.", "this_stack": {"electron_barrier_ev": null, "hole_barrier_ev": null, "r2scan_gap_at_one_k_point_ev": 1.175}, "mean_of_all_stacks": {"electron_barrier_ev": null, "hole_barrier_ev": null, "percent_with_a_gap": 90.0}, "partly_crystallised": false, "strongest_bragg_peak_of_the_cations": 0.235, "mean_atom_of_the_channel_faces": {"bonds_to_insulator_anions": 2.0, "bonds_to_insulator_cations": 0.0, "bonds_along_the_face": 0.0, "share_with_under_four_bonds": 0.0}, "largest_force_left_ev_angstrom": 0.396, "quench_ps": 13.8, "structure_from_learned_potential": {"lattice_angstrom": [[10.88, 0.0, 0.0], [0.0, 10.88, 0.0], [0.0, 0.0, 30.944]], "sites_fractional": [["Si", 0.0063, 0.0151, 0.4423], ["Si", 0.2168, 0.2193, 0.4366], ["Si", 0.9819, 0.4689, 0.4371], ["Si", 0.2664, 0.764, 0.4385], ["Si", 0.4708, 0.975, 0.4403], ["Si", 0.7617, 0.2774, 0.4394], ["Si", 0.5215, 0.5053, 0.441], ["Si", 0.7147, 0.7275, 0.4375], ["Si", 0.1184, 0.3645, 0.3923], ["Si", 0.3696, 0.1197, 0.396], ["Si", 0.117, 0.872, 0.3978], ["Si", 0.3715, 0.6131, 0.3982], ["Si", 0.6243, 0.3751, 0.3928], ["Si", 0.8647, 0.1216, 0.3984], ["Si", 0.6143, 0.872, 0.3946], ["Si", 0.8718, 0.6225, 0.3981], ["Si", 0.9904, 0.2413, 0.3509], ["Si", 0.2449, 0.9951, 0.352], ["Si", 0.9961, 0.7468, 0.3531], ["Si", 0.2467, 0.4954, 0.3522], ["Si", 0.4962, 0.2463, 0.3523], ["Si", 0.7447, 0.9969, 0.3528], ["Si", 0.4925, 0.7429, 0.3518], ["Si", 0.7509, 0.5012, 0.351], ["Si", 0.125, 0.125, 0.3076], ["Si", 0.375, 0.375, 0.3076], ["Si", 0.125, 0.625, 0.3076], ["Si", 0.375, 0.875, 0.3076], ["Si", 0.625, 0.125, 0.3076], ["Si", 0.875, 0.375, 0.3076], ["Si", 0.625, 0.625, 0.3076], ["Si", 0.875, 0.875, 0.3076], ["Si", 0.0, 0.0, 0.2637], ["Si", 0.25, 0.25, 0.2637], ["Si", 0.0, 0.5, 0.2637], ["Si", 0.25, 0.75, 0.2637], ["Si", 0.5, 0.0, 0.2637], ["Si", 0.75, 0.25, 0.2637], ["Si", 0.5, 0.5, 0.2637], ["Si", 0.75, 0.75, 0.2637], ["Si", 0.125, 0.375, 0.2197], ["Si", 0.375, 0.125, 0.2197], ["Si", 0.125, 0.875, 0.2197], ["Si", 0.375, 0.625, 0.2197], ["Si", 0.625, 0.375, 0.2197], ["Si", 0.875, 0.125, 0.2197], ["Si", 0.625, 0.875, 0.2197], ["Si", 0.875, 0.625, 0.2197], ["Si", 0.0, 0.25, 0.1758], ["Si", 0.25, 0.0, 0.1758], ["Si", 0.0, 0.75, 0.1758], ["Si", 0.25, 0.5, 0.1758], ["Si", 0.5, 0.25, 0.1758], ["Si", 0.75, 0.0, 0.1758], ["Si", 0.5, 0.75, 0.1758], ["Si", 0.75, 0.5, 0.1758], ["Si", 0.125, 0.125, 0.1318], ["Si", 0.375, 0.375, 0.1318], ["Si", 0.125, 0.625, 0.1318], ["Si", 0.375, 0.875, 0.1318], ["Si", 0.625, 0.125, 0.1318], ["Si", 0.875, 0.375, 0.1318], ["Si", 0.625, 0.625, 0.1318], ["Si", 0.875, 0.875, 0.1318], ["Si", 0.0012, 0.9986, 0.0854], ["Si", 0.2519, 0.2522, 0.0871], ["Si", 0.0028, 0.4996, 0.086], ["Si", 0.2442, 0.7561, 0.0853], ["Si", 0.5012, 0.0006, 0.0875], ["Si", 0.752, 0.2479, 0.087], ["Si", 0.4928, 0.5067, 0.0902], ["Si", 0.7577, 0.7435, 0.0899], ["Si", 0.1323, 0.3805, 0.0409], ["Si", 0.3812, 0.1308, 0.0428], ["Si", 0.1199, 0.875, 0.0371], ["Si", 0.3762, 0.632, 0.0433], ["Si", 0.6183, 0.3804, 0.05], ["Si", 0.8748, 0.1238, 0.0402], ["Si", 0.6326, 0.8686, 0.0491], ["Si", 0.8806, 0.6278, 0.0418], ["Si", 0.0318, 0.2283, 0.9998], ["Si", 0.2443, 0.0256, 0.997], ["Si", 0.9538, 0.7653, 0.9846], ["Si", 0.2789, 0.4916, 0.9967], ["Si", 0.4847, 0.2863, 0.0008], ["Si", 0.7538, 0.9757, 0.0002], ["Si", 0.5297, 0.7335, 0.0025], ["Si", 0.7212, 0.5185, 0.0065], ["O", 0.0071, 0.8888, 0.7937], ["Zr", 0.2951, 0.3541, 0.5371], ["O", 0.7024, 0.3847, 0.5929], ["O", 0.3956, 0.9989, 0.6994], ["O", 0.962, 0.8989, 0.575], ["O", 0.3286, 0.0025, 0.9539], ["O", 0.1668, 0.0529, 0.8382], ["Ta", 0.473, 0.9414, 0.7492], ["O", 0.6409, 0.9815, 0.8782], ["O", 0.8687, 0.6654, 0.9495], ["Zr", 0.7832, 0.0787, 0.7861], ["O", 0.4201, 0.0574, 0.7912], ["Zr", 0.0288, 0.9239, 0.859], ["O", 0.6295, 0.1838, 0.5615], ["O", 0.9419, 0.9691, 0.4863], ["O", 0.2606, 0.1886, 0.655], ["O", 0.489, 0.8066, 0.9593], ["O", 0.9148, 0.7626, 0.8594], ["Zr", 0.7477, 0.9219, 0.6841], ["Ta", 0.0769, 0.188, 0.6204], ["Zr", 0.3205, 0.9401, 0.8358], ["O", 0.71, 0.4935, 0.5228], ["O", 0.7669, 0.728, 0.7288], ["Ta", 0.8261, 0.6372, 0.8939], ["O", 0.176, 0.2853, 0.58], ["Zr", 0.5904, 0.6522, 0.7601], ["O", 0.3681, 0.8687, 0.4498], ["O", 0.759, 0.9041, 0.8093], ["O", 0.0218, 0.5579, 0.8876], ["O", 0.9888, 0.019, 0.9109], ["O", 0.5093, 0.3229, 0.6588], ["O", 0.6852, 0.2591, 0.4845], ["Ta", 0.9045, 0.6464, 0.6917], ["O", 0.9201, 0.4909, 0.7156], ["O", 0.7222, 0.0569, 0.6449], ["O", 0.5222, 0.8243, 0.7965], ["Ta", 0.103, 0.6339, 0.521], ["O", 0.3316, 0.3629, 0.729], ["Zr", 0.9476, 0.1887, 0.8998], ["O", 0.4547, 0.5471, 0.788], ["O", 0.221, 0.7096, 0.4851], ["O", 0.6215, 0.8196, 0.6525], ["O", 0.1285, 0.0894, 0.7497], ["O", 0.3638, 0.3104, 0.8106], ["O", 0.648, 0.0151, 0.9655], ["O", 0.4499, 0.8516, 0.8734], ["O", 0.9418, 0.5663, 0.8038], ["O", 0.8603, 0.8833, 0.9798], ["O", 0.069, 0.763, 0.9479], ["Zr", 0.2824, 0.7531, 0.7159], ["Ta", 0.5043, 0.7475, 0.6187], ["O", 0.2701, 0.2794, 0.4804], ["O", 0.1615, 0.8763, 0.6827], ["O", 0.7317, 0.9726, 0.5504], ["Zr", 0.8768, 0.7459, 0.7893], ["O", 0.6141, 0.6212, 0.4495], ["Ta", 0.6734, 0.3448, 0.9165], ["O", 0.7834, 0.7283, 0.5644], ["O", 0.4137, 0.0901, 0.8718], ["O", 0.9816, 0.5186, 0.5665], ["O", 0.8765, 0.3693, 0.4511], ["O", 0.0493, 0.6413, 0.6538], ["O", 0.2477, 0.59, 0.7401], ["O", 0.7517, 0.8027, 0.4799], ["O", 0.5605, 0.2623, 0.9553], ["Ta", 0.3449, 0.3345, 0.6707], ["O", 0.5451, 0.581, 0.6202], ["O", 0.9251, 0.0963, 0.8318], ["Zr", 0.7572, 0.2003, 0.6088], ["O", 0.2864, 0.8628, 0.7683], ["O", 0.1271, 0.3711, 0.7841], ["O", 0.9988, 0.1467, 0.6743], ["O", 0.0605, 0.5077, 0.4798], ["Ta", 0.484, 0.2068, 0.8337], ["O", 0.9309, 0.1893, 0.5884], ["Zr", 0.0424, 0.94, 0.7307], ["O", 0.6342, 0.9893, 0.7361], ["Zr", 0.3113, 0.999, 0.6423], ["O", 0.7056, 0.675, 0.8113], ["O", 0.7684, 0.2147, 0.9008], ["O", 0.6348, 0.176, 0.8031], ["O", 0.1405, 0.0175, 0.6133], ["O", 0.2251, 0.5156, 0.5516], ["O", 0.1331, 0.7048, 0.581], ["Ta", 0.6121, 0.3542, 0.5308], ["O", 0.7967, 0.5779, 0.6445], ["O", 0.7457, 0.4287, 0.9647], ["O", 0.4687, 0.7615, 0.7219], ["O", 0.4578, 0.3474, 0.5618], ["O", 0.9835, 0.2786, 0.953], ["O", 0.6788, 0.7276, 0.8937], ["Zr", 0.1622, 0.6656, 0.9084], ["O", 0.0022, 0.7354, 0.7354], ["Zr", 0.0572, 0.8318, 0.6209], ["Zr", 0.9297, 0.3066, 0.7015], ["O", 0.3492, 0.7941, 0.6436], ["O", 0.4932, 0.4303, 0.4861], ["O", 0.3779, 0.3834, 0.9846], ["O", 0.9061, 0.8335, 0.6635], ["O", 0.8656, 0.9947, 0.7316], ["O", 0.4241, 0.0335, 0.5967], ["O", 0.2444, 0.5576, 0.95], ["O", 0.7601, 0.4789, 0.8836], ["Zr", 0.5544, 0.0051, 0.5495], ["O", 0.5105, 0.0235, 0.4881], ["O", 0.1152, 0.1168, 0.4518], ["O", 0.0244, 0.3104, 0.8553], ["O", 0.5501, 0.3254, 0.8715], ["O", 0.9084, 0.2266, 0.7614], ["O", 0.2159, 0.5428, 0.8332], ["Zr", 0.4999, 0.9681, 0.9294], ["O", 0.2873, 0.4723, 0.6427], ["O", 0.9724, 0.7301, 0.5092], ["O", 0.1376, 0.128, 0.9856], ["O", 0.7749, 0.3068, 0.6685], ["O", 0.0496, 0.3616, 0.6482], ["O", 0.1897, 0.819, 0.8667], ["Ta", 0.8505, 0.8635, 0.5281], ["Zr", 0.8034, 0.5572, 0.5743], ["Zr", 0.6446, 0.458, 0.6582], ["O", 0.6233, 0.6217, 0.9878], ["Ta", 0.6255, 0.8366, 0.849], ["O", 0.5163, 0.8189, 0.5653], ["Zr", 0.1222, 0.5105, 0.6116], ["Ta", 0.307, 0.4665, 0.7808], ["O", 0.6179, 0.5209, 0.7165], ["Zr", 0.0723, 0.1868, 0.7986], ["Ta", 0.0554, 0.4727, 0.8323]]}, "structure_after_r2scan": {"lattice_angstrom": [[10.88, 0.0, 0.0], [0.0, 10.88, 0.0], [0.0, 0.0, 30.944]], "sites_fractional": [["Si", 0.0159, 0.0122, 0.4416], ["Si", 0.2202, 0.216, 0.436], ["Si", 0.9852, 0.4696, 0.4348], ["Si", 0.2674, 0.7738, 0.4379], ["Si", 0.473, 0.9768, 0.4389], ["Si", 0.7675, 0.2814, 0.4373], ["Si", 0.5242, 0.512, 0.4426], ["Si", 0.7194, 0.7298, 0.44], ["Si", 0.123, 0.3638, 0.3922], ["Si", 0.3719, 0.1199, 0.3949], ["Si", 0.1219, 0.8757, 0.3954], ["Si", 0.3716, 0.6167, 0.4001], ["Si", 0.6248, 0.38, 0.3936], ["Si", 0.8678, 0.1193, 0.3998], ["Si", 0.6184, 0.8717, 0.3958], ["Si", 0.8733, 0.6255, 0.3988], ["Si", 0.992, 0.2412, 0.3512], ["Si", 0.2479, 0.9979, 0.3504], ["Si", 0.9974, 0.7479, 0.3526], ["Si", 0.2492, 0.4975, 0.3523], ["Si", 0.4985, 0.2489, 0.3521], ["Si", 0.7464, 0.9974, 0.3529], ["Si", 0.4945, 0.7439, 0.3525], ["Si", 0.7522, 0.5035, 0.351], ["Si", 0.125, 0.125, 0.3076], ["Si", 0.375, 0.375, 0.3076], ["Si", 0.125, 0.625, 0.3076], ["Si", 0.375, 0.875, 0.3076], ["Si", 0.625, 0.125, 0.3076], ["Si", 0.875, 0.375, 0.3076], ["Si", 0.625, 0.625, 0.3076], ["Si", 0.875, 0.875, 0.3076], ["Si", 0.0, 0.0, 0.2637], ["Si", 0.25, 0.25, 0.2637], ["Si", 0.0, 0.5, 0.2637], ["Si", 0.25, 0.75, 0.2637], ["Si", 0.5, 0.0, 0.2637], ["Si", 0.75, 0.25, 0.2637], ["Si", 0.5, 0.5, 0.2637], ["Si", 0.75, 0.75, 0.2637], ["Si", 0.125, 0.375, 0.2197], ["Si", 0.375, 0.125, 0.2197], ["Si", 0.125, 0.875, 0.2197], ["Si", 0.375, 0.625, 0.2197], ["Si", 0.625, 0.375, 0.2197], ["Si", 0.875, 0.125, 0.2197], ["Si", 0.625, 0.875, 0.2197], ["Si", 0.875, 0.625, 0.2197], ["Si", 0.0, 0.25, 0.1758], ["Si", 0.25, 0.0, 0.1758], ["Si", 0.0, 0.75, 0.1758], ["Si", 0.25, 0.5, 0.1758], ["Si", 0.5, 0.25, 0.1758], ["Si", 0.75, 0.0, 0.1758], ["Si", 0.5, 0.75, 0.1758], ["Si", 0.75, 0.5, 0.1758], ["Si", 0.125, 0.125, 0.1318], ["Si", 0.375, 0.375, 0.1318], ["Si", 0.125, 0.625, 0.1318], ["Si", 0.375, 0.875, 0.1318], ["Si", 0.625, 0.125, 0.1318], ["Si", 0.875, 0.375, 0.1318], ["Si", 0.625, 0.625, 0.1318], ["Si", 0.875, 0.875, 0.1318], ["Si", 0.9964, 0.0063, 0.0866], ["Si", 0.2514, 0.2535, 0.0877], ["Si", 0.0004, 0.5018, 0.0858], ["Si", 0.2468, 0.754, 0.0865], ["Si", 0.5008, 0.0012, 0.0878], ["Si", 0.7508, 0.2498, 0.0868], ["Si", 0.4924, 0.5077, 0.09], ["Si", 0.7559, 0.7443, 0.0889], ["Si", 0.1298, 0.38, 0.0418], ["Si", 0.3864, 0.1378, 0.044], ["Si", 0.1303, 0.8895, 0.0428], ["Si", 0.3753, 0.6319, 0.0424], ["Si", 0.6215, 0.3858, 0.0496], ["Si", 0.8709, 0.128, 0.0381], ["Si", 0.6278, 0.8687, 0.048], ["Si", 0.8825, 0.6313, 0.0397], ["Si", 0.0357, 0.2282, 0.9993], ["Si", 0.2522, 0.0308, 0.0001], ["Si", 0.9782, 0.7974, 0.9997], ["Si", 0.2724, 0.4909, 0.998], ["Si", 0.4847, 0.2939, 0.0015], ["Si", 0.7501, 0.9751, 0.9997], ["Si", 0.5304, 0.7297, 0.0011], ["Si", 0.7256, 0.5191, 0.0044], ["O", 0.0322, 0.875, 0.7884], ["Zr", 0.3388, 0.3633, 0.529], ["O", 0.7623, 0.3809, 0.5858], ["O", 0.4372, 0.9854, 0.6981], ["O", 0.9841, 0.8829, 0.5761], ["O", 0.3369, 0.9988, 0.9577], ["O", 0.184, 0.0277, 0.8346], ["Ta", 0.5085, 0.9044, 0.7443], ["O", 0.636, 0.9984, 0.8697], ["O", 0.9028, 0.6181, 0.9343], ["Zr", 0.8177, 0.058, 0.7818], ["O", 0.4636, 0.0031, 0.7933], ["Zr", 0.0393, 0.9146, 0.8557], ["O", 0.6682, 0.1905, 0.5606], ["O", 0.9663, 0.9486, 0.4866], ["O", 0.3111, 0.1759, 0.6487], ["O", 0.4885, 0.797, 0.9567], ["O", 0.9585, 0.7358, 0.8555], ["Zr", 0.792, 0.9131, 0.6792], ["Ta", 0.1343, 0.1768, 0.6164], ["Zr", 0.3307, 0.9087, 0.8353], ["O", 0.7269, 0.5074, 0.5212], ["O", 0.83, 0.7076, 0.7266], ["Ta", 0.8421, 0.608, 0.8819], ["O", 0.2217, 0.2965, 0.5783], ["Zr", 0.6402, 0.6208, 0.7595], ["O", 0.3703, 0.8738, 0.4539], ["O", 0.7931, 0.8905, 0.8121], ["O", 0.0451, 0.5219, 0.8778], ["O", 0.0088, 0.0137, 0.9077], ["O", 0.5634, 0.3165, 0.6519], ["O", 0.6939, 0.2651, 0.4837], ["Ta", 0.957, 0.6294, 0.6865], ["O", 0.9698, 0.4751, 0.7102], ["O", 0.7746, 0.0543, 0.6427], ["O", 0.5785, 0.7844, 0.7916], ["Ta", 0.1132, 0.6239, 0.5208], ["O", 0.3869, 0.3363, 0.7215], ["Zr", 0.9725, 0.1848, 0.8977], ["O", 0.5117, 0.5037, 0.7831], ["O", 0.1999, 0.7266, 0.4831], ["O", 0.6651, 0.8096, 0.6515], ["O", 0.1655, 0.063, 0.746], ["O", 0.4134, 0.2633, 0.8049], ["O", 0.6494, 0.0049, 0.9613], ["O", 0.473, 0.831, 0.8689], ["O", 0.0132, 0.5478, 0.7942], ["O", 0.8617, 0.8824, 0.9833], ["O", 0.0635, 0.778, 0.9562], ["Zr", 0.2943, 0.7163, 0.7207], ["Ta", 0.5884, 0.7454, 0.6029], ["O", 0.2831, 0.2716, 0.4795], ["O", 0.2155, 0.8554, 0.6781], ["O", 0.77, 0.9905, 0.5503], ["Zr", 0.9325, 0.7137, 0.7852], ["O", 0.6156, 0.6274, 0.4532], ["Ta", 0.6862, 0.3259, 0.9179], ["O", 0.7665, 0.7425, 0.5736], ["O", 0.4101, 0.0611, 0.8709], ["O", 0.0165, 0.5048, 0.569], ["O", 0.8817, 0.3714, 0.4514], ["O", 0.1041, 0.628, 0.651], ["O", 0.2879, 0.5492, 0.7418], ["O", 0.7629, 0.8008, 0.4837], ["O", 0.5622, 0.2612, 0.9571], ["Ta", 0.3973, 0.3215, 0.6624], ["O", 0.6106, 0.5725, 0.6082], ["O", 0.9485, 0.0843, 0.829], ["Zr", 0.8106, 0.188, 0.6017], ["O", 0.3121, 0.8297, 0.7705], ["O", 0.1756, 0.3341, 0.7784], ["O", 0.0513, 0.131, 0.6696], ["O", 0.0641, 0.5093, 0.4778], ["Ta", 0.5212, 0.1555, 0.8336], ["O", 0.9879, 0.1754, 0.5842], ["Zr", 0.0779, 0.9205, 0.7236], ["O", 0.6708, 0.9542, 0.7328], ["Zr", 0.3689, 0.9735, 0.6373], ["O", 0.7691, 0.6276, 0.8061], ["O", 0.7929, 0.2005, 0.9075], ["O", 0.6677, 0.1481, 0.7978], ["O", 0.1933, 0.0025, 0.6083], ["O", 0.2496, 0.5159, 0.5432], ["O", 0.166, 0.7013, 0.5765], ["Ta", 0.643, 0.3585, 0.5327], ["O", 0.8514, 0.5766, 0.6395], ["O", 0.7519, 0.4233, 0.9642], ["O", 0.4843, 0.7347, 0.7204], ["O", 0.4907, 0.343, 0.563], ["O", 0.0008, 0.2777, 0.9507], ["O", 0.716, 0.7321, 0.8864], ["Zr", 0.1225, 0.6626, 0.9147], ["O", 0.0731, 0.718, 0.7312], ["Zr", 0.1044, 0.8256, 0.6173], ["Zr", 0.9767, 0.2886, 0.6968], ["O", 0.4281, 0.7985, 0.6246], ["O", 0.4961, 0.4389, 0.4891], ["O", 0.3755, 0.3872, 0.984], ["O", 0.9623, 0.829, 0.6645], ["O", 0.9033, 0.9854, 0.7273], ["O", 0.4715, 0.0445, 0.5931], ["O", 0.2207, 0.5585, 0.9534], ["O", 0.7568, 0.4553, 0.8805], ["Zr", 0.5842, 0.0175, 0.5431], ["O", 0.5233, 0.0386, 0.4837], ["O", 0.1186, 0.1169, 0.4543], ["O", 0.0666, 0.2861, 0.8506], ["O", 0.5736, 0.2759, 0.8718], ["O", 0.945, 0.2096, 0.7565], ["O", 0.2769, 0.494, 0.829], ["Zr", 0.4964, 0.9582, 0.928], ["O", 0.3351, 0.4656, 0.6395], ["O", 0.9495, 0.6892, 0.5248], ["O", 0.1414, 0.1258, 0.9867], ["O", 0.8272, 0.2988, 0.6609], ["O", 0.1021, 0.3453, 0.647], ["O", 0.1958, 0.8031, 0.8714], ["Ta", 0.8684, 0.863, 0.5293], ["Zr", 0.8368, 0.5719, 0.5673], ["Zr", 0.6967, 0.4491, 0.6505], ["O", 0.6278, 0.6217, 0.9858], ["Ta", 0.6479, 0.8422, 0.8464], ["O", 0.5593, 0.8367, 0.5524], ["Zr", 0.1655, 0.4895, 0.6074], ["Ta", 0.3627, 0.4209, 0.7771], ["O", 0.6682, 0.5159, 0.7078], ["Zr", 0.1038, 0.1638, 0.7938], ["Ta", 0.1117, 0.4461, 0.8272]]}, "definitions": "The barrier for holes is the channel's valence edge less the insulator's, and that for electrons is the insulator's conduction edge less the channel's. By our own rule, the glass's valence edge passes over one filled level for every 20 anions, which in oxides usually puts it 0.2 to 0.7 eV under the highest, and with nitrogen can put it further. Its conduction edge passes over up to as many empty levels that are spread over fewer than ten atoms.", "run_times": ["r²SCAN and HSE06 on the channel's crystal in our DFT code (8 atoms): 26 s on 16 vCPUs (Intel Xeon).", "melt, quench and vibrations of the glass with PET-MAD, 6 runs (96 atoms): 2,016 to 2,925 s each on 4 vCPUs (AMD EPYC).", "r²SCAN relaxation of the glass in our DFT code, 6 runs (96 atoms): 234 to 653 s each on 16 vCPUs (AMD EPYC, Intel Xeon).", "levels of the glass in our DFT code, once with HSE06 and twice with dielectric-dependent PBE0, 6 runs (96 atoms): 194 to 673 s each on 16 vCPUs (AMD EPYC, Intel Xeon).", "melt and quench of the insulator on the channel with PET-MAD, 10 runs (216 atoms): 495 to 1,370 s each on 16 vCPUs (AMD EPYC, Intel Xeon).", "r²SCAN relaxation of the stack in our DFT code, 10 runs (216 atoms): 96 to 228 s each on 16 vCPUs (AMD EPYC, Intel Xeon)."]}